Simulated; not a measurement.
{"property": "binding energies and charge levels of a defect pair", "host": "quartz-type GeO₂", "formula": "GeO2", "space_group": "P3_121", "defect": "Hf on a site of Ge next to a vacancy of Ge", "symbol": "Hf_Ge–v_Ge", "method": "The defects' values and the gaps are calculated by DFT, and not measured. The main ones are the hybrid HSE06's, with PBE0's and r²SCAN's beside them where those were obtained. The program is the DFT code, a plane-wave PAW code, at 420 eV, with one mean-value k-point in each supercell. In every functional the cell is held at r²SCAN's lattice, and the host's sites and the distances between them are r²SCAN's. At each charge r²SCAN relaxed many starts in the small cell (sites, bonds made or broken, spins and random moves), and the best of those in the main cell. HSE06 then relaxed the best few at the charges that might be stable, with further starts where a carrier might settle on one atom. PBE0, whose gap is wider, relaxed HSE06's lowest states again. Charged cells have Kumagai and Oba's correction (Phys. Rev. B 89, 195205), by our own code, with the static permittivity. Band edges are the perfect crystal's in the same functional, a hybrid's from a coarse mesh plus r²SCAN's change to a fine one, and they aren't shifted to the measured gap. As a check of the size, r²SCAN's lowest structures were relaxed again in the large cell. There is no spin–orbit coupling, dispersion term or vibrational energy. Each run's spin is collinear and fixed. Open shells with no net spin were tried only on dangling bonds in a covalent crystal, or where some moments had turned over by themselves. Holes on separate anions were mostly tried only with parallel spins, so their net spin is undecided.", "known_error": "Against 60 measured levels of pairs, most of them in Si and none a deep one in an oxide, this method's HSE06 missed by 0.09 eV on average and by at most 0.42, so close levels or spins may be in the wrong order, and 14 of the 60 came out metastable or at or beyond a band's edge. Against 18 measured binding energies HSE06 missed by 0.21 eV on average and by at most 0.74, nearly always binding too strongly. Other functionals' values weren't checked against measurements. Levels in wide-gap oxides and nitrides are probably less sure, since they move with the share of exact exchange. The large cell moved about 95% of r²SCAN's levels and bindings by 0.09 eV or less, though it tends to move a layered host's further. Searching 61 defects again, with three times the random moves, found a lower state in HSE06 for 5 of them, by 0.2 to 0.5 eV, and at 7 of 183 stable charges.", "definitions": "The two parts are nearest neighbours of their kinds of site, and an interstitial lies beside its partner or on an atom beside it. A binding energy is the separate parts' energy less the pair's, so it's positive where they attract. At a fixed charge the parts share it in the cheapest way that their counted states allow, which may leave a hole (h⁺) or an electron (e⁻) to the crystal. At a given Fermi level each has its own stable charge, and electrons come and go at that level. A neutral defect is the lowest of its neutral state and its charged ones with their carriers given to the crystal, at the band's edge or self-trapped. Each charge has the lowest sites, shape and spin that were found for it, so a level may join states on unlike sites. Levels are thermodynamic. Stable charges, structures and unlabelled values are HSE06's. A level at or just beyond an edge is of a localised state, and may lie inside the real gap, above all where HSE06's is too narrow. Another functional's values are for the same charges, from its own valence band, and may lie outside its own gap. They're left out where no such state was obtained in it, or its lowest isn't counted. A state isn't counted if a carrier has over 30% of its weight spread on the far half of the atoms, so shallow, hydrogen-like levels are missing, and such a donor or acceptor shows as charged across the gap. Nor is one in which the host breaks down at an extreme charge, by joining its anions with more holes than the parts bring or by further atoms leaving their sites, though most that have a milder charge's shape do count, as do most pairs with v_O at +2. Such states weren't searched in full. A state's energy is its cell's less the perfect cell's, with its electrons exchanged at the valence band's top and no reservoir for its atoms. Its nearest atoms are in Å from its middle. An atom's moment is the spin in its share of the cell, which can be a neighbour's dangling bond's. A small v is a vacancy.", "notes_with_values_in_HSE06_unless_they_name_another_method": ["Some of these results are doubtful; see the notes after them."], "band_gap_eV": {"HSE06": 5.47, "PBE0": 6.21, "r2SCAN": 4.22}, "binding_energies": {"at_fixed_charge": [{"reaction": "Hf_Ge(+1) + v_Ge(0) + h⁺ → Hf_Ge–v_Ge(+2)", "doubt": "Undecided, since in HSE06 it would move by -1.6 eV with the rearranged states that aren't counted.", "binding_eV": {"HSE06": 2.46}}, {"reaction": "Hf_Ge(+1) + v_Ge(0) → Hf_Ge–v_Ge(+1)", "binding_eV": {"HSE06": 2.2, "PBE0": 2.22}}, {"reaction": "Hf_Ge(0) + v_Ge(0) → Hf_Ge–v_Ge(0)", "binding_eV": {"HSE06": 2.01, "PBE0": 2.02, "r2SCAN": 2.01, "r2SCAN_in_the_large_cell": 1.98}}, {"reaction": "Hf_Ge(0) + v_Ge(-1) → Hf_Ge–v_Ge(-1)", "binding_eV": {"HSE06": 2.72, "PBE0": 2.73, "r2SCAN": 2.67, "r2SCAN_in_the_large_cell": 2.61}}, {"reaction": "Hf_Ge(0) + v_Ge(-2) → Hf_Ge–v_Ge(-2)", "binding_eV": {"HSE06": 1.55, "PBE0": 1.56, "r2SCAN": 1.56, "r2SCAN_in_the_large_cell": 1.76}}, {"reaction": "Hf_Ge(0) + v_Ge(-4) → Hf_Ge–v_Ge(-4)", "binding_eV": {"HSE06": 1.45, "PBE0": 1.47, "r2SCAN": 1.4, "r2SCAN_in_the_large_cell": 1.38}}], "by_fermi_level_in_HSE06": [{"fermi_level": "the host's own trapped hole's", "reaction": "Hf_Ge(+1) + v_Ge(0) → Hf_Ge–v_Ge(+2) + e⁻", "binding_eV": {"HSE06": 2.46}}, {"fermi_level": "mid-gap", "reaction": "Hf_Ge(0) + v_Ge(0) → Hf_Ge–v_Ge(0)", "binding_eV": {"HSE06": 2.01}}, {"fermi_level": "the conduction band's bottom", "reaction": "Hf_Ge(0) + v_Ge(-4) → Hf_Ge–v_Ge(-4)", "binding_eV": {"HSE06": 1.45}}], "between_neutral_defects_in_HSE06": {"binding_eV": {"HSE06": 2.01}, "with_their_carriers_in_the_crystal": []}}, "stable_charges_in_HSE06": [2, 1, 0, -1, -2, -4], "charge_transition_levels": [{"transition": "(+2/+1)", "above_valence_band_eV": {"HSE06": 0.28, "PBE0": 0.72}, "below_conduction_band_in_HSE06_eV": 5.18}, {"transition": "(+1/0)", "above_valence_band_eV": {"HSE06": 0.38, "PBE0": 0.79, "r2SCAN": -0.41, "r2SCAN_in_the_large_cell": -0.48}, "below_conduction_band_in_HSE06_eV": 5.09}, {"transition": "(0/-1)", "above_valence_band_eV": {"HSE06": 3.01, "PBE0": 3.39, "r2SCAN": 2.04, "r2SCAN_in_the_large_cell": 2.1}, "below_conduction_band_in_HSE06_eV": 2.46}, {"transition": "(-1/-2)", "above_valence_band_eV": {"HSE06": 4.51, "PBE0": 4.91, "r2SCAN": 3.49, "r2SCAN_in_the_large_cell": 3.43}, "below_conduction_band_in_HSE06_eV": 0.96}, {"transition": "(-2/-4)", "above_valence_band_eV": {"HSE06": 4.64, "PBE0": 5.03, "r2SCAN": 3.65, "r2SCAN_in_the_large_cell": 3.78}, "below_conduction_band_in_HSE06_eV": 0.83}], "levels_of_metastable_charges_between": [{"transition": "(-2/-3)", "above_valence_band_eV": {"HSE06": 5.0, "r2SCAN": 3.9}, "below_conduction_band_in_HSE06_eV": 0.47}, {"transition": "(-3/-4)", "above_valence_band_eV": {"HSE06": 4.28, "r2SCAN": 3.4}, "below_conduction_band_in_HSE06_eV": 1.18}], "parts_alone": {"Hf_Ge": {"stable_charges_in_HSE06": [1, 0], "charge_transition_levels": [{"transition": "(+1/0)", "above_valence_band_eV": {"HSE06": 0.19, "PBE0": 0.59}, "below_conduction_band_in_HSE06_eV": 5.27}]}, "v_Ge": {"stable_charges_in_HSE06": [0, -2, -4], "charge_transition_levels": [{"transition": "(0/-2)", "above_valence_band_eV": {"HSE06": 3.53, "PBE0": 3.92, "r2SCAN": 2.54, "r2SCAN_in_the_large_cell": 2.65}, "below_conduction_band_in_HSE06_eV": 1.94}, {"transition": "(-2/-4)", "above_valence_band_eV": {"HSE06": 4.59, "PBE0": 4.99, "r2SCAN": 3.57, "r2SCAN_in_the_large_cell": 3.59}, "below_conduction_band_in_HSE06_eV": 0.87}], "levels_of_metastable_charges_between": [{"transition": "(0/-1)", "above_valence_band_eV": {"HSE06": 3.72, "PBE0": 4.1, "r2SCAN": 2.69, "r2SCAN_in_the_large_cell": 2.73}, "below_conduction_band_in_HSE06_eV": 1.75}, {"transition": "(-1/-2)", "above_valence_band_eV": {"HSE06": 3.33, "PBE0": 3.73, "r2SCAN": 2.38, "r2SCAN_in_the_large_cell": 2.58}, "below_conduction_band_in_HSE06_eV": 2.13}, {"transition": "(-2/-3)", "above_valence_band_eV": {"HSE06": 4.99, "PBE0": 5.38, "r2SCAN": 3.89, "r2SCAN_in_the_large_cell": 3.76}, "below_conduction_band_in_HSE06_eV": 0.48}, {"transition": "(-3/-4)", "above_valence_band_eV": {"HSE06": 4.19, "PBE0": 4.6, "r2SCAN": 3.24, "r2SCAN_in_the_large_cell": 3.41}, "below_conduction_band_in_HSE06_eV": 1.27}]}}, "states": [{"method": "HSE06", "charge": 2, "stable_for_fermi_levels_eV": [0.0, 0.28], "net_spin_μB": 4, "structure": "One Hf lies between the sites, with 7 O at 1.89 to 2.54 Å. A 4-fold site of Ge is empty, 2.35 Å from the Hf. A 4-fold site of Ge is empty, 1.26 Å from the Hf. The two empty sites are 3.16 Å apart. Of the host's other atoms, these have drawn together: O–O from 2.79 to 1.29 Å. Its largest moments, in μB, are 0.96 on O, 0.95 on O, 0.88 on O, 0.54 on O and 0.46 on O.", "energy_eV": {"HSE06": -7126.76}, "of_which_Kumagai_Oba_correction_eV": 0.992, "nearest_atoms": ["Hf -0.14 0.67 0.07", "O 1.15 -0.05 -1.65", "O -1.13 -2.41 -0.05", "O -0.58 1.83 -1.41", "O 1.12 -1.17 1.28", "O -1.12 -1.22 -0.57", "O -1.31 -0.36 1.93", "O 1.47 1.41 0.71", "O -1.15 2.36 1.41"], "next_state_found": {"method": "HSE06", "higher_by_eV": {"HSE06": 0.45}, "net_spin_μB": 4, "structure": "One Hf lies 0.59 Å from a 4-fold site of Ge, with 5 O at 1.88 to 2.45 Å. A 4-fold site of Ge is empty, 2.58 Å from the Hf. Of the host's other atoms, these have drawn together: O–O from 2.79 to 1.29 Å. Its largest moments, in μB, are 1.02 on O, 1.02 on O, 0.79 on O, 0.51 on O and 0.49 on O."}}, {"method": "HSE06", "charge": 1, "stable_for_fermi_levels_eV": [0.28, 0.38], "net_spin_μB": 3, "structure": "One Hf lies 0.52 Å from a 4-fold site of Ge, with 5 O at 1.90 to 2.75 Å. A 4-fold site of Ge is empty, 2.64 Å from the Hf. Of the host's other atoms, these have drawn together: O–O from 2.79 to 1.29 Å. Its largest moments, in μB, are 0.99 on O, 0.93 on O, 0.51 on O and 0.48 on O.", "energy_eV": {"HSE06": -7126.476}, "of_which_Kumagai_Oba_correction_eV": 0.249, "nearest_atoms": ["Hf 0.35 1.01 -0.77", "O -1.03 -1.85 -0.27", "O 1.19 -0.83 1.09", "O -1.12 -0.64 -0.71", "O -1.19 -0.20 2.03", "O 1.55 1.87 0.43", "O 1.44 0.71 -2.31", "O -0.60 2.47 -1.61"], "next_state_found": {"method": "HSE06", "higher_by_eV": {"HSE06": 0.02}, "net_spin_μB": 1, "structure": "One Hf lies 0.52 Å from a 4-fold site of Ge, with 5 O at 1.90 to 2.75 Å. A 4-fold site of Ge is empty, 2.64 Å from the Hf. Of the host's other atoms, these have drawn together: O–O from 2.79 to 1.29 Å. Its largest moments, in μB, are 0.99 on O, 0.94 on O, -0.50 on O and -0.47 on O. With opposed moments it may be a broken-symmetry stand-in, in which case the true spin state and the gaps to other spins may differ."}}, {"method": "HSE06", "charge": 0, "stable_for_fermi_levels_eV": [0.38, 3.01], "net_spin_μB": 0, "structure": "One O lies between the sites, with 1 Ge at 1.72 Å and 1 Hf at 1.96 Å. One O lies 0.98 Å from a 4-fold site of Ge, with 2 O at 1.39 to 1.45 Å and 1 Hf at 2.77 Å. One Hf lies between the sites, with 5 O at 1.93 to 2.77 Å. A 4-fold site of Ge is empty, 1.41 Å from the O, 3.54 Å from the O and 1.10 Å from the Hf. A 2-fold site of O is empty, 1.34 Å from the O, 4.47 Å from the O and 2.75 Å from the Hf. A 2-fold site of O is empty, 1.55 Å from the O, 1.89 Å from the O and 1.28 Å from the Hf.", "energy_eV": {"HSE06": -7126.097}, "of_which_Kumagai_Oba_correction_eV": 0, "nearest_atoms": ["O -0.43 0.81 0.23", "O 0.57 -1.77 1.75", "Hf 0.51 -0.60 -0.77", "O 0.24 -3.08 1.44", "O 1.96 -1.77 2.18", "Ge -1.46 1.97 0.97", "O -0.79 -0.71 -2.22", "O 1.81 0.51 -1.66", "O 1.68 -2.25 -0.73", "O -2.30 3.20 0.07"], "next_state_found": {"method": "HSE06", "higher_by_eV": {"HSE06": 0.18}, "net_spin_μB": 0, "structure": "One O lies between the sites, with 1 Ge at 1.72 Å and 1 Hf at 1.98 Å. One O lies between the sites, with 2 O at 1.41 to 1.43 Å. One Hf lies between the sites, with 5 O at 1.92 to 2.55 Å. A 4-fold site of Ge is empty, 1.43 Å from the O, 3.99 Å from the O and 1.12 Å from the Hf. A 2-fold site of O is empty, 1.25 Å from the O, 4.80 Å from the O and 2.72 Å from the Hf. A 2-fold site of O is empty, 1.64 Å from the O, 2.28 Å from the O and 1.25 Å from the Hf. A 4-fold site of Ge is empty, 3.27 Å from the O, 1.50 Å from the O and 2.15 Å from the Hf."}}, {"method": "HSE06", "charge": -1, "stable_for_fermi_levels_eV": [3.01, 4.51], "net_spin_μB": 1, "structure": "One O lies between the sites, with 1 Ge at 1.70 Å and 1 Hf at 2.02 Å. One O lies between the sites, with 1 O at 1.30 Å and 1 Hf at 2.58 Å. One O lies between the sites, with 1 Ge at 1.69 Å and 1 Hf at 2.11 Å. One Hf lies between the sites, with 6 O at 1.98 to 2.58 Å. A 4-fold site of Ge is empty, 1.43 Å from the O, 3.58 Å from the O and 3.26 Å from the O. A 2-fold site of O is empty, 1.25 Å from the O, 4.62 Å from the O and 4.16 Å from the O. A 2-fold site of O is empty, 1.64 Å from the O, 1.94 Å from the O and 2.03 Å from the O. A 4-fold site of Ge is empty, 3.27 Å from the O, 1.59 Å from the O and 1.28 Å from the O. A 2-fold site of O is empty, 3.99 Å from the O, 2.83 Å from the O and 1.00 Å from the O. Its largest moments, in μB, are 0.65 on O and 0.32 on O.", "energy_eV": {"HSE06": -7123.089}, "of_which_Kumagai_Oba_correction_eV": 0.282, "nearest_atoms": ["O 1.69 -0.06 -0.28", "O -1.08 1.73 0.69", "O -0.99 -0.77 1.00", "Hf -0.24 -0.15 -0.87", "O -2.38 1.66 0.78", "O 0.38 1.07 -2.45", "Ge -0.46 -2.01 2.02", "Ge 3.17 0.27 0.49", "O 0.03 -1.77 -1.96", "O -2.19 -0.15 -1.38", "O 4.70 0.39 -0.35"], "next_state_found": {"method": "HSE06", "higher_by_eV": {"HSE06": 0.54}, "net_spin_μB": 1, "structure": "One O lies between the sites, with 1 O at 1.27 Å and 1 Hf at 2.19 Å. One Hf lies 0.99 Å from a 4-fold site of Ge, with 5 O at 1.95 to 2.19 Å. A 4-fold site of Ge is empty, 1.56 Å from the O and 2.26 Å from the Hf. A 2-fold site of O is empty, 1.08 Å from the O and 1.27 Å from the Hf. The two empty sites are 1.74 Å apart. Those two atoms are 2.19 Å apart. Of the host's other atoms, these have drawn together: O–Ge from 3.38 to 1.91 Å. Its largest moments, in μB, are 0.49 on O and 0.47 on O."}}, {"method": "HSE06", "charge": -2, "stable_for_fermi_levels_eV": [4.51, 4.64], "net_spin_μB": 0, "structure": "One O lies between the sites, with 1 O at 1.41 Å and 1 Hf at 2.04 Å. One Hf lies between the sites, with 5 O at 1.97 to 2.08 Å. A 4-fold site of Ge is empty, 1.57 Å from the O and 2.16 Å from the Hf. A 2-fold site of O is empty, 1.04 Å from the O and 1.14 Å from the Hf. A 4-fold site of Ge is empty, 2.72 Å from the O and 1.07 Å from the Hf. Those two atoms are 2.04 Å apart. Of the host's other atoms, these have drawn together: O–Ge from 3.38 to 2.02 Å.", "energy_eV": {"HSE06": -7118.581}, "of_which_Kumagai_Oba_correction_eV": 1.005, "nearest_atoms": ["O -0.15 -0.88 -0.83", "Hf 0.13 0.37 0.75", "O 2.04 0.58 0.14", "O -1.37 -1.56 -1.02", "O -1.93 0.65 0.80", "O 0.66 -0.74 2.29", "O -1.66 0.72 -2.50", "O 0.31 2.16 1.69", "Ge -2.36 -1.18 -2.47", "O -3.48 -2.60 -1.97"], "next_state_found": {"method": "HSE06", "higher_by_eV": {"HSE06": 0.06}, "net_spin_μB": 0, "structure": "One O lies between the sites, with 1 O at 1.47 Å, 1 Hf at 2.08 Å and 1 Ge at 2.23 Å. One Hf lies 0.96 Å from a 2-fold site of O, with 6 O at 1.99 to 2.19 Å. A 4-fold site of Ge is empty, 2.80 Å from the O and 1.29 Å from the Hf. A 4-fold site of Ge is empty, 1.75 Å from the O and 1.91 Å from the Hf. The two empty sites are 3.16 Å apart. Those two atoms are 2.08 Å apart."}}, {"method": "HSE06", "charge": -3, "stable_for_fermi_levels_eV": null, "net_spin_μB": 1, "structure": "One O lies between the sites, with 2 Ge at 1.78 to 1.99 Å and 1 O at 2.14 Å. One O lies between the sites, with 1 Ge at 1.75 Å and 1 Hf at 1.97 Å. One Hf lies 0.84 Å from a 2-fold site of O, with 6 O at 1.97 to 2.23 Å. A 4-fold site of Ge is empty, 5.42 Å from the O, 2.84 Å from the O and 1.35 Å from the Hf. A 4-fold site of Ge is empty, 2.67 Å from the O, 1.77 Å from the O and 1.82 Å from the Hf. A 2-fold site of O is empty, 1.06 Å from the O, 1.89 Å from the O and 3.24 Å from the Hf. Its largest moments, in μB, are 0.53 on O and 0.52 on O.", "energy_eV": {"HSE06": -7113.584}, "of_which_Kumagai_Oba_correction_eV": 2.223}, {"method": "HSE06", "charge": -4, "stable_for_fermi_levels_eV": [4.64, 5.47], "net_spin_μB": 0, "structure": "One O lies between the sites, with 2 Ge at 1.77 to 1.89 Å. One O lies between the sites, with 2 Ge at 1.70 to 1.88 Å. One O lies between the sites, with 1 Ge at 1.71 Å and 1 Hf at 1.99 Å. One Hf lies 0.88 Å from a 2-fold site of O, with 6 O at 1.99 to 2.23 Å. A 4-fold site of Ge is empty, 5.63 Å from the O and 2.82 Å from the O. A 4-fold site of Ge is empty, 5.46 Å from the O, 2.97 Å from the O and 1.71 Å from the O. A 2-fold site of O is empty, 1.08 Å from the O, 1.64 Å from the O and 3.84 Å from the O. A 2-fold site of O is empty, 3.79 Å from the O, 1.32 Å from the O and 1.85 Å from the O.", "energy_eV": {"HSE06": -7109.301}, "of_which_Kumagai_Oba_correction_eV": 3.742, "nearest_atoms": ["O -1.69 3.47 -0.74", "O -1.04 1.33 0.61", "O 0.58 -0.76 -0.55", "Hf 1.48 -2.39 0.13", "O 0.96 -3.47 -1.57", "Ge -2.01 2.91 0.90", "Ge -0.27 0.71 -0.78", "O 3.35 -2.47 -1.08", "O -0.24 -2.80 1.28", "O 1.96 -1.15 1.91", "Ge -2.74 5.04 -0.66", "O 2.08 -4.12 0.98", "O -3.08 4.46 0.98", "Ge 4.10 -3.27 -2.38"], "next_state_found": {"method": "HSE06", "higher_by_eV": {"HSE06": 0.44}, "net_spin_μB": 0, "structure": "One O lies between the sites, with 2 Ge at 1.74 to 1.90 Å. One O lies between the sites, with 1 Ge at 1.82 Å and 1 Hf at 1.98 Å. One Hf lies 0.72 Å from a 2-fold site of O, with 6 O at 1.98 to 2.24 Å. A 4-fold site of Ge is empty, 5.56 Å from the O, 2.73 Å from the O and 1.31 Å from the Hf. A 4-fold site of Ge is empty, 2.86 Å from the O, 2.32 Å from the O and 1.89 Å from the Hf. A 2-fold site of O is empty, 1.22 Å from the O, 2.54 Å from the O and 3.26 Å from the Hf."}}], "search": {"charges_tried": [-6, -5, -4, -3, -2, -1, 0, 1, 2, 3, 4], "r2SCAN_relaxations_in_the_small_cell": 473, "r2SCAN_relaxations_in_the_main_cell": 69, "HSE06_relaxations": 52}, "host_crystal": {"lattice": "relaxed in r²SCAN", "primitive_cell_Å": ["4.9865 0.0000 0.0000", "-2.4932 4.3184 0.0000", "0.0000 0.0000 5.6772"], "atoms_Å": ["Ge 2.2495 0.0000 1.8924", "Ge -1.1247 1.9481 3.7848", "Ge 1.3685 2.3703 0.0000", "O -1.2737 3.0090 2.4028", "O 0.5242 1.7109 4.2952", "O 0.7495 3.9169 0.5104", "O 3.2427 0.4015 3.2744", "O 1.2196 1.3094 1.3820", "O 3.0174 2.6075 5.1668"], "static_permittivity_in_r2SCAN_xx_yy_zz": [5.9, 5.9, 6.0], "supercells": {"small": {"atoms": 72, "nearest_image_Å": 10.3}, "main": {"atoms": 126, "nearest_image_Å": 12.4, "matrix": [[0, 1, -2], [2, -1, 0], [-3, -2, 0]], "k_point": [0.23, 0.353, -0.208]}, "large": {"atoms": 270, "nearest_image_Å": 16}}}, "notes_on_the_results": {"notes_with_values_in_HSE06_unless_they_name_another_method": ["Hf_Ge–v_Ge(+2) has more bonds between the host's anions than at -4, so its further holes may be held by the rearranged host as much as by the defect.", "Hf_Ge–v_Ge(+1) has another spin within 0.1 eV, so its spin is undecided.", "Hf_Ge–v_Ge(+1) has more bonds between the host's anions than at -4, so its further holes may be held by the rearranged host as much as by the defect.", "Hf_Ge–v_Ge(-2) is metastable: in r²SCAN the same atoms are 0.17 eV lower as another defect, which isn't counted and wasn't itself searched. There: One O lies between the sites, with 1 Ge at 1.69 Å and 1 Hf at 2.05 Å. One O lies between the sites, with 1 O at 1.46 Å and 1 Hf at 2.18 Å. One Hf lies 0.87 Å from a 2-fold site of O, with 6 O at 2.04 to 2.18 Å. A 4-fold site of Ge is empty, 1.47 Å from the O, 3.38 Å from the O and 1.57 Å from the Hf. A 2-fold site of O is empty, 1.35 Å from the O, 4.50 Å from the O and 3.03 Å from the Hf. A 4-fold site of Ge is empty, 3.21 Å from the O, 1.74 Å from the O and 1.61 Å from the Hf.", "Hf_Ge–v_Ge(-2) is metastable: in HSE06 the same atoms are 0.21 eV lower as another defect, which isn't counted and wasn't itself searched. There: One O lies between the sites, with 1 Ge at 1.69 Å and 1 Hf at 2.05 Å. One O lies between the sites, with 1 O at 1.43 Å and 1 Hf at 2.16 Å. One Hf lies 0.87 Å from a 2-fold site of O, with 6 O at 2.04 to 2.16 Å. A 4-fold site of Ge is empty, 1.47 Å from the O, 3.36 Å from the O and 1.55 Å from the Hf. A 2-fold site of O is empty, 1.34 Å from the O, 4.48 Å from the O and 3.02 Å from the Hf. A 4-fold site of Ge is empty, 3.22 Å from the O, 1.69 Å from the O and 1.62 Å from the Hf.", "Hf_Ge–v_Ge(-4) has a charge correction of 3.7 eV, so its energy is less sure.", "Hf_Ge–v_Ge(-4) fits a point charge poorly, so its correction may be off by 0.3 eV, by a rough estimate.", "Hf_Ge–v_Ge(+1) has a state in which atoms of the host have joined or left their sites to take the further holes, which isn't counted. It would lie under the less positive charges for a Fermi level below 2.05 eV. The state that is given lies 1.67 eV above it.", "Hf_Ge–v_Ge(+2) has a state in which atoms of the host have joined or left their sites to take the further holes, which isn't counted. It would lie under the less positive charges for a Fermi level below 1.50 eV. The state that is given lies 2.34 eV above it.", "The search of Hf_Ge–v_Ge(+2) was cut short, or few of its relaxations ended as this defect, so a lower state may be missing.", "Hf_Ge–v_Ge(+3) has a state in which atoms of the host have joined or left their sites to take the further holes, which isn't counted. It would lie under the less positive charges for a Fermi level below 1.56 eV.", "Hf_Ge–v_Ge(+4) has a state in which atoms of the host have joined or left their sites to take the further holes, which isn't counted. It would lie under the less positive charges for a Fermi level below 0.95 eV.", "v_Ge(-4) has a charge correction of 4.1 eV, so its energy is less sure.", "v_Ge(-4) fits a point charge poorly, so its correction may be off by 0.3 eV, by a rough estimate.", "In r²SCAN, at some Fermi levels, the atoms of v_Ge are lower as another defect of charge +2, which isn't counted. There: One Ge lies between the sites, with 4 O at 1.71 to 1.93 Å. One O lies 0.35 Å from a 4-fold site of Ge, with 3 O at 1.43 to 1.49 Å. A 2-fold site of O is empty, 3.05 Å from the Ge and 2.02 Å from the O. A 4-fold site of Ge is empty, 1.32 Å from the Ge and 3.39 Å from the O. The two empty sites are 1.75 Å apart. Those two atoms are 4.67 Å apart.", "v_Ge(+1) has a state in which atoms of the host have joined or left their sites to take the further holes, which isn't counted. It would lie under the less positive charges for a Fermi level below 2.08 eV.", "v_Ge(+2) has a state in which atoms of the host have joined or left their sites to take the further holes, which isn't counted. It would lie under the less positive charges for a Fermi level below 2.06 eV.", "In HSE06 the host traps a hole by itself, 0.03 eV from the band's edge, so a further one that a defect holds no more than 0.05 eV deeper isn't counted."]}, "run_times": ["search of many r²SCAN relaxations, four at a time, in the small cell, 17 runs (71 to 72 atoms): 117 to 2,794 s each on 16 vCPUs (AMD EPYC).", "r²SCAN relaxation, in the main cell, 70 runs: 32 to 646 s each on 8 vCPUs (AMD EPYC, Intel Xeon).", "HSE06 band edges, in the primitive cell (9 atoms): 16 s on 32 vCPUs (AMD EPYC).", "r²SCAN band edges, in the primitive cell, 2 runs (9 atoms): 5 to 15 s each on 32 vCPUs (AMD EPYC).", "HSE06 relaxation, in the main cell, 53 runs: 5 to 30 s each on one H100.", "r²SCAN relaxation, in the large cell, 6 runs: 4 to 14 s each on one H100.", "PBE0 relaxation, in the main cell, 7 runs: 5 to 33 s each on one H100.", "PBE0 band edges, in the primitive cell (9 atoms): 15 s on 32 vCPUs (AMD EPYC)."]}